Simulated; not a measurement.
{"formula": "Ba2Ti3Ir4O18", "space_group": "P2_1/c", "property": "Mössbauer parameters", "of": {"nucleus": "193Ir"}, "method": {"name": "r²SCAN", "program": "dft", "known_error": "These runs use the DFT code's usual PAW data, as the ground state did."}, "notes": ["The hyperfine field rests on the calculated magnetic order, leaves out its orbital and dipolar parts, which can be as large, and isn't given as a value. It has hardly been tested at this nucleus, and may be several times off.", "Spin–orbit coupling is left out, which can move the gradients at and beside Ir. In our tests it moved some heavy elements' by next to nothing, and Bi's in Bi₂Se₃ by over half.", "The gradients are those of the magnetic state, whose order, uneven filling of the orbitals or slight distortion can give a site a gradient or an asymmetry that the structure's symmetry forbids.", "The gradient at Ir depends on how its open d shell is filled, which spin–orbit coupling, left out here, can change. In our tests on four salts of Fe with nearly degenerate d orbitals, the splittings were mostly 1.6 to 3 times too large.", "Where the asymmetry is near 1, the signs and Vzz's axis say little.", "The remaining notes are on the crystal's structure and ground state.", "The magnetic orders were compared without spin–orbit coupling, which is strong on Ir, and can change which is lowest.", "r²SCAN can choose the wrong magnetic order, or give one to a crystal that really has none."], "caution": "The crystal's structure or ground state is in some doubt; see the notes after the results.", "values": {"sites": {"Ir1": {"isomer_shift_mm_per_s": 0.03, "quadrupole_splitting_mm_per_s": -3.56, "Vzz_1e21_V_per_m2": -20.3, "asymmetry": 0.92, "Vzz_axis": "towards a neighbouring O", "contact_hyperfine_field_T": null}, "Ir2": {"isomer_shift_mm_per_s": -0.23, "quadrupole_splitting_mm_per_s": 1.84, "Vzz_1e21_V_per_m2": 10.4, "asymmetry": 0.99, "contact_hyperfine_field_T": null}}, "mean_isomer_shift_mm_per_s": -0.1}, "structure": {"cell": {"a": 9.812, "b": 10.056, "c": 7.076, "beta": 110.68}, "sites": [["Ba", "4e", 0.196, 0.09, 0.6325], ["Ti", "2a", 0, 0, 0], ["Ti", "4e", 0.3862, 0.0115, 0.2662], ["Ir", "4e", 0.1146, 0.7491, 0.7308], ["Ir", "4e", 0.492, 0.7456, 0.4964], ["O", "4e", 0.0221, 0.5881, 0.2667], ["O", "4e", 0.0671, 0.165, 0.9136], ["O", "4e", 0.1054, 0.6652, 0.9771], ["O", "4e", 0.1944, 0.5682, 0.6687], ["O", "4e", 0.3029, 0.6915, 0.3602], ["O", "4e", 0.3236, 0.1736, 0.3604], ["O", "4e", 0.4025, 0.0879, 0.0441], ["O", "4e", 0.4177, 0.5782, 0.0506], ["O", "4e", 0.495, 0.6583, 0.7505]], "relaxed_in": "r²SCAN", "starting_structure": "a guess, made by putting other elements into another crystal's structure, and relaxing or resizing it with learned potentials"}, "ground_state": {"method": "r²SCAN", "program": "dft", "energy_above_hull_meV_per_atom": 3, "magnetic_order": "antiferromagnetic"}, "notes_on_the_results": {"notes": ["The parameters are for atoms at rest. Velocities are for the γ ray of 73 keV. The splitting has the sign of eQVzz, for the ground level's tabulated quadrupole moment Q of +751 mb (Stone, IAEA, INDC(NDS)-0833, 2021). A site's number counts its element's sites in the structure's order.", "At Ir1 the calculation gives a contact hyperfine field of size 33.4 T.", "At Ir2 the asymmetry is so near 1 that the quadrupole splitting and Vzz have no sign.", "At Ir2 the calculation gives a contact hyperfine field of size 35.3 T.", "By Löwdin's projections in the DFT code, Ir1's d orbitals hold 6.76 electrons, and dxy + dx²−y² − (dxz + dyz)/2 − dz² is −0.23, with z along the axis of Vzz; Ir2's d orbitals hold 6.81 electrons, and dxy + dx²−y² − (dxz + dyz)/2 − dz² is −0.27, with z along the axis of Vzz. These counts move charge from anions to cations, so they compare only between sites with like neighbours, and to about 0.03 electron. A positive imbalance makes Vzz more positive, but uneven p orbitals, which aren't counted, often outweigh it.", "The isomer shift is against Ir metal, from the density at the nucleus by a straight line that is fitted to the measured shifts of 7 sites. So few sites make the known error itself unsure, and five of them are complex ions, which we calculated in salts of our own choice.", "The remaining notes are on the crystal's structure and ground state.", "Without a U, the gap in r²SCAN of a compound with moments on an open d shell can be several times too narrow.", "By the formula's charges, its Ir has four 5d electrons, and in an octahedron spin–orbit coupling usually leaves such an ion with no moment (J = 0). So the real crystal may well have no moments on Ir, and no order of them. In our tests K₂OsBr₆ and Ba₂YIrO₆ kept their moments even with the coupling, though both are really non-magnetic (Warzanowski et al., doi:10.1103/PhysRevB.108.125120, 2023; and Hammerath et al., arXiv:1707.06027, 2017).", "We don't give the band gap with spin–orbit coupling, which is in doubt."]}, "run_times": {"this_property": ["r²SCAN single point with electric field gradients (108 atoms, 36 k-points, spin-polarised): 6.0 min on 16 vCPUs (Intel Xeon).", "r²SCAN single point (108 atoms, 36 k-points, spin-polarised): 10 min on 16 vCPUs (Intel Xeon).", "Together these used 4.4 vCPU-hours."]}}